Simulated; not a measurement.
{"formula": "La2Ni9Al", "space_group": "Cmmm", "property": "magnetic ordering temperature, exchange couplings and magnons", "method": {"name": "r²SCAN linear response, with a classical Monte Carlo", "program": "The DFT code and UppASD 6.0.2"}, "notes": ["The spins are turned slightly, with all the electrons free to relax, and the energy is mapped on E = −Σ J e·e over pairs of unit vectors, so a positive J favours parallel spins.", "The Curie–Weiss temperature is much rougher than an ordering temperature, and can have the wrong sign where couplings compete.", "A coupling's neighbours are the number of such pairs that an atom of its first site has, on average.", "An element's sites are numbered as they come in the structure."], "caution": "Some of these results are doubtful; see the notes after them.", "structure": {"cell": {"a": 5.027, "b": 8.545, "c": 7.983}, "sites": [["La", "4k", 0, 0, 0.2355], ["Ni", "2b", 0.5, 0, 0], ["Ni", "4e", 0.25, 0.25, 0], ["Ni", "4f", 0.25, 0.25, 0.5], ["Ni", "8n", 0, 0.331, 0.2495], ["Al", "2c", 0.5, 0, 0.5]], "relaxed_in": "r²SCAN", "starting_structure": "a calculated one from the Materials Project"}, "values": {"curie_temperature_K": 126, "mean_field_temperature_K": 172, "curie_weiss_temperature_K": 172, "model_keeps_the_order": true, "magnon_bandwidth_meV": 242, "mean_spins_with_what_they_induce_μB": {"Ni1": 0.65, "Ni2": 0.51}, "chief_couplings": [{"pair": "Ni1–Ni2", "distance_Å": 2.48, "neighbours": 4, "J_meV": 9.5}, {"pair": "Ni1–Ni2", "distance_Å": 4.33, "neighbours": 4, "J_meV": 1.1}, {"pair": "Ni1–Ni2", "distance_Å": 9.08, "neighbours": 8, "J_meV": 0.17}, {"pair": "Ni2–Ni2", "distance_Å": 2.51, "neighbours": 2, "J_meV": 5.1}, {"pair": "Ni2–Ni2", "distance_Å": 4.27, "neighbours": 2, "J_meV": 0.45}, {"pair": "Ni2–Ni2", "distance_Å": 5.03, "neighbours": 2, "J_meV": 0.6}, {"pair": "Ni1–Ni1", "distance_Å": 4.96, "neighbours": 4, "J_meV": 0.6}, {"pair": "Ni1–Ni1", "distance_Å": 5.03, "neighbours": 2, "J_meV": 0.7}]}, "ground_state": {"method": "r²SCAN", "program": "dft", "energy_above_hull_meV_per_atom": 4, "magnetic_order": "ferromagnetic"}, "notes_on_the_results": {"notes": ["In this calculation it is a metal. The moments on Ni3 (0.16 μB) and Ni4 (0.14 μB) count as induced, and not as spins. Induced moments are by Hirshfeld's partitioning.", "All of one atom's couplings add up to: Ni1 +51.7, Ni2 +40.2 meV. The model fades them out between 12 and 24 Å, and each sum is of the faded ones, though the chief couplings are given whole.", "In the model this order is stable against every small turn, so no spiral, canting or other order lies lower.", "Moments this small change their size as they turn, which the model leaves out, so the temperatures may be wrong by a factor of two or more.", "The magnons are from linear spin-wave theory without anisotropy, and the stiffness D of ħω = Dq² is 589 meV Å², the geometric mean of three principal values that run from 490 to 860. That is an exchange stiffness A of 2.3 pJ/m. But the long waves depend too much on distant couplings for that to be given as a value. The higher magnons would be broadened by the electrons' spin flips. The model holds these small moments at a fixed size, so its magnons may be far off.", "The response is on a k-mesh of 700 points, with a smearing of 0.1 eV.", "A metal's distant couplings converge slowly. In our test on 142 metals of up to 16 atoms, by the force theorem, a k-mesh 1.5 times as fine, with the couplings faded out by 36 Å, changed the mean-field temperature by a median 1%. It changed those stiffnesses and magnon speeds that we would give as values by a median 3%, and one in ten by over 14%, and it reversed the order's stability against small turns in 9 of the metals.", "The remaining notes are on the crystal's structure and ground state.", "DFT often gives a metal weak moments that the real one lacks, so this one's may not be real."]}, "run_times": {"this_property": ["r²SCAN single point (12 atoms, 96 k-points, spin-polarised, light settings): 16 s on 4 vCPUs (AMD EPYC).", "r²SCAN single point with exchange couplings (12 atoms, 700 k-points, spin-polarised): 15 min on 16 vCPUs (Intel Xeon).", "UppASD, classical Heisenberg Monte Carlo temperature scan with the model's ground state and spin waves (3 spins and 1,489 couplings per cell, supercells of some thousands of spins): 5.5 min on 2 vCPUs (AMD EPYC).", "Together these used 4.1 vCPU-hours."]}}